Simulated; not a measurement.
{"formula": "Ca2Ag2Al3", "space_group": "C2/m", "property": "relaxed structure and formation energy", "method": {"name": "r²SCAN", "program": "dft", "known_error": "On alloys and other crystals with few anions or none in our tests, it missed measured formation enthalpies by 0.05 eV per atom and volumes by 1.5% on average. Its competing phases and elements may have used any of our builds. Put on one zero, their energies agreed within 0.13 meV per atom in nine of ten, but about one magnetic run in fifty ended in another state."}, "notes": ["A learned potential took the relaxation's first steps, and DFT finished it. No distortion of lower symmetry was looked for, except any that an order of spins or orbitals brings, so the crystal may be unstable against one.", "The hull is built from a list of measured and predicted phases of these elements, in the same method. Most of those were relaxed by a learned potential and then loosely by DFT, which in a few left the potential's cell as it was.", "In our tests the cohesive energies of 22 transition metals missed by 0.4 eV per atom on average, and a compound carries its elements' errors in proportion.", "The states at the Fermi level are averaged over about 0.1 eV.", "A label such as Al1 counts that element's sites, in the structure's order.", "The formation energy is relative to fcc Ca, fcc Ag and fcc Al.", "Our list of phases has no other structure of this formula, so none was compared."], "structure": {"cell": {"a": 10.608, "b": 4.468, "c": 7.054, "beta": 116.69}, "sites": [["Ca", "4i", 0.3487, 0, 0.2257], ["Ag", "4i", 0.368, 0, 0.7743], ["Al", "2a", 0, 0, 0], ["Al", "4i", 0.112, 0, 0.4321]], "relaxed_in": "r²SCAN", "before_relaxation": {"source": "a calculated one from the Alexandria database", "space_group": "C2/m", "cell": {"a": 10.657, "b": 4.504, "c": 7.066, "beta": 116.45}, "sites": [["Ca", "4i", 0.3476, 0, 0.2265], ["Ag", "4i", 0.3668, 0, 0.7722], ["Al", "2a", 0, 0, 0], ["Al", "4i", 0.1077, 0, 0.4315]]}}, "values": {"formation_energy_eV_per_atom": -0.289, "energy_above_hull_meV_per_atom": 50, "cohesive_energy_eV_per_atom": 3.24, "band_gap_eV": 0.0, "states_at_fermi_level_per_eV_per_atom": 0.43, "unenhanced_sommerfeld_coefficient_mJ_per_K2_per_mol_of_atoms": 1.01, "density_g_per_cm3": 4.19, "volume_Å3_per_atom": 21.34, "magnetic_order": "none", "dimensions_of_bonding": 3, "is_polar": false, "nearest_neighbours_Å": {"Ag–Al": 2.7, "Al–Al": 2.73, "Ca–Ag": 3.01}, "neighbours": {"Ca": "4 Ag (1 at 3.01, 2 at 3.21 and 1 at 3.28 Å), 8 Al at 3.18 to 3.52 Å and 3 Ca (2 at 3.68 and 1 at 3.76 Å)", "Ag": "5 Al (1 at 2.70, 2 at 2.73 and 2 at 2.74 Å), 4 Ca (1 at 3.01, 2 at 3.21 and 1 at 3.28 Å) and 1 Ag at 3.16 Å", "Al1": "2 Al at 2.73 Å, 4 Ag at 2.74 Å and 6 Ca (2 at 3.31 and 4 at 3.52 Å)", "Al2": "3 Ag (1 at 2.70 and 2 at 2.73 Å), 2 Al at 2.73 and 2.93 Å and 5 Ca (2 at 3.18, 2 at 3.36 and 1 at 3.42 Å)"}, "lowest_mixture_of_other_formulas": [{"formula": "Ca2AgAl3", "space_group": "P6_3/mmc", "share_of_atoms": 0.5, "formation_energy_eV_per_atom": -0.367, "structure_is_from": "Alexandria"}, {"formula": "CaAg2Al3", "space_group": "P6/mmm", "share_of_atoms": 0.286, "formation_energy_eV_per_atom": -0.302, "structure_is_from": "Alexandria"}, {"formula": "Ca2Ag3Al", "space_group": "P6_3/mmc", "share_of_atoms": 0.214, "formation_energy_eV_per_atom": -0.317, "structure_is_from": "Alexandria"}], "energy_above_that_mixture_meV_per_atom": 50}, "notes_on_the_results": {"notes": ["No lower state came from starting with parallel or opposed spins."]}, "run_times": {"relaxation_and_ground_state": ["The learned potential PET-MAD, first guess at the structure, which DFT may not use (7 atoms): 16 s on 4 vCPUs (AMD EPYC).", "r²SCAN single point, 6 runs (7 atoms): from 9 s (240 k-points, light settings) to 21 s (240 k-points, spin-polarised, light settings) on 4 vCPUs, summing to 93 s.", "r²SCAN single point, 5 runs: from 6 s (7 atoms, 672 k-points) to 16 s (14 atoms, 120 k-points, spin-polarised, light settings) on 16 vCPUs (AMD EPYC), summing to 60 s.", "r²SCAN relaxation (7 atoms, 288 k-points, 5 steps): 10 s on 16 vCPUs (AMD EPYC).", "r²SCAN single point with band energies (7 atoms, 300 k-points, bands at 424 k-points): 9 s on 16 vCPUs (AMD EPYC).", "Together these used 28 vCPU-minutes."]}}